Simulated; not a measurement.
{"formula": "Ba2BiNbO6", "space_group": "R-3", "property": "Seebeck coefficient against doping and temperature", "of": {"carriers": "holes"}, "method": {"name": "Boltzmann equation at a constant relaxation time, on r²SCAN's bands with spin–orbit coupling", "program": "The DFT code and BoltzTraP2 26.3.1", "known_error": "In our only tests with gaps over 1 eV in r²SCAN, on three oxides and TiCoSb, whose gaps reach 2.2 eV, it fell short of all 14 measured coefficients, typically by a third."}, "notes": ["BoltzTraP2 interpolated the bands from 223 k-points that symmetry leaves distinct, and misses further points near the edges by about 1 meV.", "Each mass is that of one parabolic band with as many holes and the same conductivity or Seebeck coefficient.", "The values without an axis are for grains of all orientations side by side.", "While one sign of carrier conducts, the coefficient depends on how the relaxation time changes with energy, and not on its length. The second set of values has scattering in proportion to the density of states, which in doped crystals missed measurements by more, nearly always falling short, and sometimes had the wrong sign.", "The highest power factor is sought among the dopings of 10¹⁷ to 10²¹ per cm³ that give the coefficient the carriers' own sign, and leave the Fermi level within 0.5 eV of the gap.", "Doping only moves the Fermi level in the static crystal's bands, which is crude at 10²¹ per cm³. Phonon drag and polarons are left out, and whether the crystal can be so doped or so heated isn't calculated.", "The remaining notes are on the crystal's structure and ground state.", "With spin–orbit coupling a gap in r²SCAN is usually too narrow, so it needn't be nearer the real one than the gap without."], "structure": {"cell": {"a": 6.095, "c": 14.709}, "sites": [["Ba", "6c", 0, 0, 0.2512], ["Bi", "3a", 0, 0, 0], ["Nb", "3b", 0, 0, 0.5], ["O", "18f", 0.0297, 0.4612, 0.2446]], "relaxed_in": "r²SCAN", "starting_structure": "a calculated one from the Materials Project"}, "values": {"net_doping_per_cm3": [1e+18, 1e+19, 1e+20, 1e+21], "seebeck_coefficient_microvolt_per_K": {"300 K": [492, 300, 131, 43], "600 K": [599, 402, 215, 83], "900 K": [663, 465, 273, 115]}, "seebeck_coefficient_with_scattering_by_density_of_states_microvolt_per_K": {"300 K": [390, 208, 80, 1], "600 K": [514, 319, 143, 20], "900 K": [579, 382, 193, 46]}, "seebeck_coefficient_by_axis_microvolt_per_K": {"a": {"300 K": [486, 294, 129, 42], "600 K": [596, 399, 213, 83], "900 K": [661, 463, 271, 114]}, "c": {"300 K": [510, 314, 136, 44], "600 K": [607, 409, 220, 85], "900 K": [668, 470, 278, 117]}}, "conductivity_over_relaxation_time_1e18_per_ohm_m_s": {"300 K": [0.068, 0.67, 6.4, 46], "600 K": [0.06, 0.6, 5.7, 44], "900 K": [0.052, 0.52, 5.1, 40]}, "conductivity_over_relaxation_time_by_axis_1e18_per_ohm_m_s": {"a": {"300 K": [0.075, 0.73, 6.7, 48], "600 K": [0.064, 0.63, 6.0, 45], "900 K": [0.055, 0.54, 5.3, 42]}, "c": {"300 K": [0.055, 0.56, 5.7, 43], "600 K": [0.053, 0.53, 5.2, 41], "900 K": [0.048, 0.48, 4.7, 38]}}, "fermi_level_below_the_valence_band_top_eV": {"300 K": [-0.07, -0.01, 0.08, 0.28], "600 K": [-0.21, -0.09, 0.04, 0.26], "900 K": [-0.39, -0.21, -0.02, 0.24]}, "conductivity_mass_in_electron_masses": {"300 K": [0.41, 0.42, 0.44, 0.61], "600 K": [0.47, 0.47, 0.49, 0.64], "900 K": [0.54, 0.54, 0.56, 0.7]}, "seebeck_mass_in_electron_masses": {"300 K": [0.99, 1.0, 1.1, 1.4], "600 K": [1.1, 1.1, 1.2, 1.5], "900 K": [1.2, 1.2, 1.3, 1.4]}, "highest_power_factor_over_relaxation_time_1e10_W_per_m_K2_s": {"300 K": 11, "600 K": 32, "900 K": 56}, "doping_at_that_power_factor_per_cm3": {"300 K": 1e+20, "600 K": 4e+20, "900 K": 6e+20}, "seebeck_coefficient_at_that_power_factor_microvolt_per_K": {"300 K": 127, "600 K": 121, "900 K": 142}, "gap_of_these_bands_eV": 2.08}, "ground_state": {"method": "r²SCAN", "program": "dft", "energy_above_hull_meV_per_atom": 22, "magnetic_order": "none"}, "notes_on_the_results": {"notes": ["The bands have a gap of 2.08 eV, against a gap of 2.43 eV without spin–orbit coupling.", "Within 0.3 eV of their top, the valence bands have maxima at the zone-boundary point k = (0, 0, 1.5) (one valley) and at the zone-boundary point k = (0.5, 0, 0.5) (3 valleys, 0.03 eV lower). Here k is in the reciprocal axes of the conventional cell. Valleys with a barrier of under 15 meV between them count as one.", "The remaining notes are on the crystal's structure and ground state.", "Without spin–orbit coupling, a wide gap in r²SCAN of an oxide of Bi is typically within about 10% of the measured edge of absorption."]}, "run_times": {"this_property": ["r²SCAN+SOC single point with band energies, 3 runs (10 atoms, 4×4×4 k-mesh): from 7 s (bands at 40 k-points) to 23 s (bands at 98 k-points) on 16 vCPUs, summing to 48 s.", "BoltzTraP2, band interpolation and Boltzmann transport (10 atoms, 5 bands, 223 irreducible k-points): 4 s on 4 vCPUs (AMD EPYC).", "BoltzTraP2, band interpolation and search for valleys (10 atoms, 5 bands, 223 irreducible k-points): 2 s on 4 vCPUs (AMD EPYC).", "Together these used 13 vCPU-minutes."]}}